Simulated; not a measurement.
{"formula": "LiAgSb2Se4", "space_group": "P2/m", "property": "relaxed structure and formation energy", "method": {"name": "r²SCAN", "program": "dft", "known_error": "On compounds other than oxides and halides in our tests, it missed measured formation enthalpies by 0.06 eV per atom and volumes by 1.6% on average. Its competing phases and elements may have used any of our builds. Put on one zero, their energies agreed within 0.13 meV per atom in nine of ten, but about one magnetic run in fifty ended in another state."}, "notes": ["A learned potential took the relaxation's first steps, and DFT finished it. No distortion of lower symmetry was looked for, except any that an order of spins or orbitals brings, so the crystal may be unstable against one.", "The values with spin–orbit coupling rest on a further run, with no atom moved. All the others leave it out.", "The hull is built from a list of measured and predicted phases of these elements, in the same method. Most of those were relaxed by a learned potential and then loosely by DFT, which in a few left the potential's cell as it was.", "In our tests the cohesive energies of 22 transition metals missed by 0.4 eV per atom on average, and a compound carries its elements' errors in proportion.", "A label such as Sb1 counts that element's sites, in the structure's order.", "The formation energy is relative to bcc Li, fcc Ag, rhombohedral Sb and trigonal Se.", "Our list of phases has no other structure of this formula, so none was compared.", "r²SCAN puts Cu's and Ag's filled d levels too high, so such a compound's gap is typically 0.6 to 1.1 eV too narrow, and can close."], "caution": "Some of these results are doubtful; see the notes after them.", "values": {"formation_energy_eV_per_atom": -0.453, "energy_above_hull_meV_per_atom": 27, "cohesive_energy_eV_per_atom": 2.91, "band_gap_eV": 0.13, "gap_is_direct": false, "least_direct_gap_eV": 0.79, "density_g_per_cm3": 5.92, "volume_Å3_per_atom": 23.64, "magnetic_order": "none", "formation_energy_with_spin_orbit_eV_per_atom": -0.445, "band_gap_with_spin_orbit_eV": 0.09, "least_direct_gap_with_spin_orbit_eV": 0.73, "dimensions_of_bonding": 3, "is_polar": false, "nearest_neighbours_Å": {"Li–Se": 2.84, "Ag–Se": 2.85, "Sb–Se": 2.88}, "neighbours": {"Li": "6 Se (4 at 2.84 and 2 at 2.85 Å) [LiSe₆ octahedron]", "Ag": "6 Se (4 at 2.85 and 2 at 2.87 Å) [AgSe₆ octahedron]", "Sb1": "6 Se (2 at 2.88 and 4 at 2.89 Å) [SbSe₆ octahedron]", "Sb2": "6 Se (4 at 2.89 and 2 at 2.90 Å) [SbSe₆ octahedron]", "Se1": "2 Ag at 2.85 Å, 1 Li at 2.85 Å and 3 Sb (2 at 2.89 and 1 at 2.90 Å)", "Se2": "2 Li at 2.84 Å, 1 Ag at 2.87 Å and 3 Sb (1 at 2.88 and 2 at 2.89 Å)"}, "lowest_mixture_of_other_formulas": [{"formula": "AgSbSe2", "space_group": "C2/c", "share_of_atoms": 0.5, "formation_energy_eV_per_atom": -0.242, "structure_is_by_analogy": true}, {"formula": "LiSbSe2", "space_group": "C2/c", "share_of_atoms": 0.5, "formation_energy_eV_per_atom": -0.718, "structure_is_by_analogy": true}], "energy_above_that_mixture_meV_per_atom": 27}, "structure": {"cell": {"a": 7.004, "b": 4.071, "c": 7.05, "beta": 109.84}, "sites": [["Li", "1a", 0, 0, 0], ["Ag", "1f", 0, 0.5, 0.5], ["Sb", "1e", 0.5, 0.5, 0], ["Sb", "1g", 0.5, 0, 0.5], ["Se", "2m", 0.2448, 0, 0.7485], ["Se", "2n", 0.2452, 0.5, 0.2464]], "relaxed_in": "r²SCAN", "before_relaxation": {"source": "a calculated one from the Alexandria database", "space_group": "P2/m", "cell": {"a": 7.019, "b": 4.104, "c": 7.085, "beta": 109.89}, "sites": [["Li", "1a", 0, 0, 0], ["Ag", "1f", 0, 0.5, 0.5], ["Sb", "1e", 0.5, 0.5, 0], ["Sb", "1g", 0.5, 0, 0.5], ["Se", "2m", 0.2443, 0, 0.7488], ["Se", "2n", 0.2442, 0.5, 0.2461]]}}, "notes_on_the_results": {"notes": ["With a gap as narrow as this crystal's, r²SCAN can put the wrong valley lowest, as it does in Ge.", "Through its 6 Se, Li shares edges with 2 Li, 4 Ag and 6 Sb, and corners with 6 Sb. Through its 6 Se, Ag shares edges with 4 Li, 2 Ag and 6 Sb, and corners with 6 Sb. Through its 6 Se, Sb1 shares edges with 4 Li, 2 Ag and 6 Sb, and corners with 6 Ag. Through its 6 Se, Sb2 shares edges with 2 Li, 4 Ag and 6 Sb, and corners with 6 Li.", "No moments survive from a start with parallel spins.", "The band gap is indirect, from the zone-boundary point k = (0, 0.5, 0) to the zone-boundary point k = (0.5, 0, 0). The least direct gap lies at the zone-boundary point k = (0.5, 0, 0). Here k is in the reciprocal axes of the conventional cell."]}, "run_times": {"relaxation_and_ground_state": ["The learned potential PET-MAD, first guess at the structure, which DFT may not use (8 atoms): 12 s on 4 vCPUs (Intel Xeon).", "r²SCAN single point, 6 runs (8 atoms): from 5 s (54 k-points) to 18 s (256 k-points) on 4 vCPUs (Intel Xeon), summing to 67 s.", "r²SCAN relaxation (8 atoms, 96 k-points, 5 steps): 9 s on 16 vCPUs (Intel Xeon).", "r²SCAN single point with band energies (8 atoms, 120 k-points, bands at 211 k-points): 7 s on 16 vCPUs (AMD EPYC).", "r²SCAN single point with band energies (8 atoms, 120 k-points, bands at 42 k-points): 14 s on 4 vCPUs (Intel Xeon).", "r²SCAN+SOC single point with band energies (8 atoms, 54 k-points, bands at 12 k-points): 7 s on 16 vCPUs (Intel Xeon).", "Together these used 12 vCPU-minutes."]}}